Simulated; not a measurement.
{"formula": "CrI2", "space_group": "C2/m", "property": "band gap and magnetic moments under pressure", "method": {"name": "r²SCAN+U+rVV10 (U = 1 eV on Cr), from cells of slightly less and more volume with the shape and atoms relaxed, at 0 K", "program": "dft", "known_error": "In our tests of r²SCAN on nine mostly stiff crystals without moments, the gap's dE/d ln V was on average 1.0 eV from the measured one and its dE/dP 7 meV per GPa, though a soft crystal's error per GPa can be many times that, and those tests say nothing of a magnet's slopes."}, "notes": ["Its molecules, chains or layers are only weakly bound to one another, so the modulus, and any slope per GPa, is rough.", "The slopes leave out spin–orbit coupling, which can change them.", "The remaining notes are on the crystal's structure and ground state.", "In our tests on five chlorides and bromides, the gap in r²SCAN with a U was up to 1.5 eV too narrow.", "r²SCAN+U+rVV10 can choose the wrong magnetic order, or give one to a crystal that really has none."], "caution": "The crystal's structure or ground state is in some doubt; see the notes after the results.", "values": {"gap_slope_with_pressure_meV_per_GPa": -151, "gap_slope_with_log_volume_eV": 2.34, "least_direct_gap_slope_with_log_volume_eV": 1.91, "log_moment_slope_with_log_volume": 0.09, "hydrostatic_bulk_modulus_GPa": 15.5}, "structure": {"cell": {"a": 7.546, "b": 3.946, "c": 7.519, "beta": 115.26}, "sites": [["Cr", "2a", 0, 0, 0], ["I", "4i", 0.2662, 0, 0.7567]], "relaxed_in": "r²SCAN+U+rVV10 (U = 1 eV on Cr)", "starting_structure": "a calculated one from the Materials Project"}, "ground_state": {"method": "r²SCAN+U+rVV10", "program": "dft", "energy_above_hull_meV_per_atom": 0, "band_gap_eV": 1.14, "band_gap_with_spin_orbit_eV": 1.15, "magnetic_order": "antiferromagnetic"}, "notes_on_the_results": {"notes": ["With 2% less and more volume (steps of 0.02 in ln V), and the shape and atoms relaxed, in the same magnetic order, the pressure changes by +0.34 and −0.28 GPa, which is a bulk modulus of 15.5 GPa. Each 1% of volume changes a by 0.39%, b by 0.10% and c by 0.55%, and the angles too.", "The r²SCAN+U+rVV10 gap changes by −46 meV when squeezed and by +47 meV when stretched, so dE/d ln V is 2.34 eV and dE/dP is −150.7 meV per GPa.", "The least direct gap changes by −37 meV when squeezed and by +39 meV when stretched, so its dE/d ln V is 1.91 eV and its dE/dP is −123.4 meV per GPa.", "The integral of the spin density's size, which is 1.46 μB per atom, changes by −0.19% when squeezed and by +0.18% when stretched, so d ln m/d ln V is 0.09.", "The remaining notes are on the crystal's structure and ground state.", "The lowest calculated mixture of competing phases rests on the fitted energy of Cr, with which that metal's compounds are usually off by 0.1 eV for each of its atoms, and seldom by over 0.3. Alloys and other metal-rich compounds of Cr are left out in r²SCAN+U+rVV10, and one of them might lower the mixture."]}, "run_times": {"this_property": ["r²SCAN+U+rVV10 relaxation in a fixed cell, 9 runs (6 atoms, 200 k-points, spin-polarised): from 7 s (1 step) to 25 s (3 steps) on 16 vCPUs, summing to 2.0 min.", "r²SCAN+U+rVV10 single point with band energies, 3 runs (6 atoms, 200 k-points, bands at 56 k-points, spin-polarised): 11 to 17 s each on 16 vCPUs (Intel Xeon), summing to 39 s.", "Together these used 43 vCPU-minutes."]}}